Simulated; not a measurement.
{"formula": "Y4AsTe3", "space_group": "Cmmm", "property": "plasma frequency and Fermi velocity", "method": {"name": "r²SCAN+rVV10", "program": "The DFT code and BoltzTraP2 26.3.1", "known_error": "In our tests on 28 metals, its plasma frequencies missed the measured ones by 13% in the median and were mostly too high, most of all in the magnets Fe and FeSn, at 1.7 and 2.6 times the measured."}, "notes": ["BoltzTraP2 interpolated the bands from 1088 irreducible k-points. The sums over the Fermi surface are at 300 K, without spin–orbit coupling. The plasma frequency is Drude's, unscreened. All electrons are taken to have one mean free path λ, which isn't calculated. Correlations that make electrons heavier are left out."], "caution": "The crystal's structure or ground state is in some doubt; see the notes after the results.", "values": {"plasma_frequency_eV": 3.29, "rms_fermi_velocity_1e5_m_per_s": 5.29, "resistivity_times_mean_free_path_1e-16_ohm_m2": 25.6, "lowest_plasma_frequency_eV": 2.95, "highest_plasma_frequency_eV": 3.48, "resistivity_times_mean_free_path_along_best_axis_1e-16_ohm_m2": 23.1, "resistivity_times_mean_free_path_along_worst_axis_1e-16_ohm_m2": 31.5}, "structure": {"cell": {"a": 8.666, "b": 12.156, "c": 4.241}, "sites": [["Y", "4g", 0.2782, 0, 0], ["Y", "4j", 0, 0.2674, 0.5], ["As", "2c", 0.5, 0, 0.5], ["Te", "2d", 0, 0, 0.5], ["Te", "4e", 0.25, 0.25, 0]], "relaxed_in": "r²SCAN+rVV10", "starting_structure": "a calculated one from the Alexandria database"}, "ground_state": {"method": "r²SCAN+rVV10", "program": "dft", "energy_above_hull_meV_per_atom": 18, "magnetic_order": "none"}, "notes_on_the_results": {"notes": ["The plasma frequency is 3.48 eV along c, 3.41 along b and 2.95 along a, with a root mean square of 3.29. On their own k-mesh, these sums have 0.41 states per eV and atom at the Fermi level.", "The resistivity times λ is 23.1 × 10⁻¹⁶ Ω m² along c, 23.6 along b and 31.5 along a, with a harmonic mean of 25.6.", "The remaining notes are on the crystal's structure and ground state.", "Learned potentials relaxed some other structures of this formula and put them higher, and DFT didn't calculate them, so one may still be lower."]}, "run_times": {"this_property": ["r²SCAN+rVV10 single point with band energies, 7 runs (8 atoms, 224 k-points): from 9 s (bands at 64 k-points) to 28 s (bands at 1,088 k-points) on 16 vCPUs (AMD EPYC), summing to 2.0 min.", "BoltzTraP2, band interpolation and Boltzmann transport, 4 runs (8 atoms, 4 bands): from 4 s (64 irreducible k-points) to 8 s (1,088 irreducible k-points) on 4 vCPUs (Intel Xeon), summing to 21 s.", "Together these used 33 vCPU-minutes."]}}